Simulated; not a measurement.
{"formula": "Mn3SnN", "space_group": "Pm-3m", "property": "surface energy and work function", "of": {"face": "(1 1 1)", "terminations": ["N, with Mn3Sn at 1.17 Å beneath it as cut", "Mn3Sn, with N at 1.17 Å beneath it as cut"]}, "method": {"name": "r²SCAN on a slab", "program": "dft", "known_error": "In our r²SCAN tests on four faces of Fe and Ni, work functions were 0.25 to 1.0 eV too low, and Fe's mean surface energy matched measurement; other magnets' are untested."}, "notes": ["The slab was started in the crystal's magnetic order, and no other was tried at the face.", "The surface stress is rough: in our test on one face of a metal, it went from 0.8 to 1.9 N/m with the mesh and the thickness.", "The moments are sizes, for each element's outermost atoms, however deep those lie. Each is within a sphere whose radius is about 0.4 of its atom's shortest bond, so a change in that bond at the face changes the value by that alone.", "The cut breaks 20.6 Mn–Mn (2.85 to 2.93 Å), 20.6 Mn–Sn (2.85 to 2.93 Å) and 10.3 Mn–N (2.04 Å) bonds per nm², for the two new faces together.", "The slab's two sides differ, so its energy and stress are their means, and any pair of numbers is in the order of the terminations.", "The slab is bare and stoichiometric. A learned potential (PET-OMat) chose its cut and starting positions, from which r²SCAN relaxed it, with its middle held. A reconstruction may have been missed, and no other thickness was tried.", "The values leave out spin–orbit coupling.", "The remaining notes are on the crystal's structure and ground state.", "A non-collinear magnetic order, of which none was calculated, may be lower.", "r²SCAN can give a metal moments that are too large, or that the real one lacks, and can choose the wrong order.", "r²SCAN's large moments on Mn made several metals' volumes over 5% too large in our tests."], "caution": "The crystal's structure or ground state is in some doubt; see the notes after the results.", "structure": {"cell": {"a": 4.087}, "sites": [["Mn", "3c", 0, 0.5, 0.5], ["Sn", "1a", 0, 0, 0], ["N", "1b", 0.5, 0.5, 0.5]], "relaxed_in": "r²SCAN", "starting_structure": "a measured one from the Crystallography Open Database", "slab": {"atoms": 30, "thickness_A": 14.0, "surface_cell": {"a": 5.7, "b": 5.86, "gamma": 60.9}}}, "values": {"mean_surface_energy_J_per_m2": 1.13, "work_function_eV": [4.9, 4.28], "mean_tensile_surface_stress_averaged_over_directions_N_per_m": 1.0, "outer_atoms_move_out_from_slab_middle_A": [{"N": -0.34}, {"Mn": -0.03, "Sn": 0.3}], "moment_within_spheres_of_topmost_atoms_μB": [{"Mn": 3.04}, {"Mn": 3.54}], "their_moment_within_spheres_in_the_crystal_μB": [{"Mn": 3.17}, {"Mn": 3.17}]}, "ground_state": {"method": "r²SCAN", "program": "dft", "energy_above_hull_meV_per_atom": 0, "magnetic_order": "antiferromagnetic", "kind_of_order_is_decided_in_this_method": false}, "notes_on_the_results": {"notes": ["Another cut of this face gives 1.13 J/m².", "The remaining notes are on the crystal's structure and ground state.", "The magnetic order is undecided, since the lowest states are too close to rank with confidence.", "In its magnetic order, a distortion strains the crystal by up to 2.7%, which is averaged out in the structure that is given."]}, "run_times": {"this_property": ["The learned potential PET-OMat, first guess at the structure, which DFT may not use (10 atoms): 13 s on 4 vCPUs (AMD EPYC).", "The learned potential PET-OMat, screening and relaxations of candidate slabs, 3 runs (at most 96 atoms): from 45 s (1 face) to 1.9 min (7 faces) on 16 vCPUs, summing to 3.6 min.", "r²SCAN relaxation in a fixed cell, 5 runs (spin-polarised, cell with vacuum): from 64 s (30 atoms, 49 k-points, 5 steps) to 7.6 min (60 atoms, 28 k-points, 6 steps) on 16 vCPUs (AMD EPYC), summing to 15 min.", "r²SCAN single point, 8 runs (spin-polarised): from 39 s (10 atoms, 1,400 k-points) to 4.7 min (40 atoms, 70 k-points, cell with vacuum) on 16 vCPUs (AMD EPYC), summing to 16 min.", "r²SCAN single point (60 atoms, 60 k-points, spin-polarised, cell with vacuum): 4.4 min on 32 vCPUs (AMD EPYC).", "Together these used 12 vCPU-hours.", "These runs were for 5 cuts of its faces together."]}}